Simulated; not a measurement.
{"formula": "CsMnICl6", "space_group": "C2", "property": "band gap", "method": {"name": "HSE06, without phonons or spin–orbit coupling, but for the values that name the coupling", "program": "dft", "known_error": "In our tests on 44 magnetic insulators of 3d metals, HSE06 missed the measured gap, mostly an edge of absorption, by 0.7 eV on average, and was usually too wide."}, "notes": ["That is with the moments along c, and is only an estimate, since a magnet's band edges may be other states in the two methods.", "Coordinates of k are in the reciprocal axes of the conventional cell.", "The remaining notes are on the crystal's structure and ground state.", "r²SCAN+U+rVV10 can choose the wrong magnetic order, or give one to a crystal that really has none."], "caution": "The crystal's structure or ground state is in some doubt; see the notes after the results.", "structure": {"cell": {"a": 8.481, "b": 9.692, "c": 7.094, "beta": 104.05}, "sites": [["Cs", "2a", 0, 0, 0], ["Mn", "2b", 0, 0.618, 0.5], ["I", "2b", 0, 0.1719, 0.5], ["Cl", "4c", 0.1272, 0.4496, 0.7061], ["Cl", "4c", 0.1482, 0.7792, 0.6979], ["Cl", "4c", 0.2255, 0.6236, 0.2756]], "relaxed_in": "r²SCAN+U+rVV10 (U = 1.7 eV on Mn)", "starting_structure": "a calculated one from the Alexandria database"}, "values": {"band_gap_eV": 1.39, "gap_type": "direct", "valence_top_at": "zone-boundary point k = (0.5, 0.5, −0.5)", "conduction_bottom_at": "zone-boundary point k = (0.5, 0.5, −0.5)", "least_direct_gap_eV": 1.39, "band_gap_with_spin_orbit_eV": 1.3, "sizes_of_the_largest_moments_within_atomic_spheres_μB": {"Mn": 3.7, "I": 0.32, "Cl": 0.11}}, "ground_state": {"method": "r²SCAN+U+rVV10", "program": "dft", "energy_above_hull_meV_per_atom": 140, "band_gap_eV": 0.67, "band_gap_with_spin_orbit_eV": 0.58, "magnetic_order": "ferromagnetic", "kind_of_order_is_decided_in_this_method": false}, "notes_on_the_results": {"notes": ["Both edges belong to the majority spin.", "The gap with spin–orbit coupling is HSE06's, less the 0.09 eV that the coupling takes from the gap in r²SCAN+U+rVV10 on this structure.", "The remaining notes are on the crystal's structure and ground state.", "The crystal's relaxation moved far from the starting structure.", "The magnetic order is undecided, since the lowest states are too close to rank with confidence."]}, "run_times": {"this_property": ["HSE06 single point with band energies (9 atoms, 30 k-points, bands at 8 k-points, spin-polarised): 45 s on 16 vCPUs (Intel Xeon)."]}}